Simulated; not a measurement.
{"formula": "TlNpSe2Cl", "space_group": "P2_1/m", "property": "magnetic ground state among collinear orders", "method": {"name": "r²SCAN+rVV10", "program": "dft", "known_error": "On compounds of Ce, Yb and the actinides in our tests, it told rightly whether a magnet has a net moment or is an antiferromagnet in 29 of 41, and gave moments to 30 of 43 that have no magnetic order."}, "notes": ["The moments are spins alone, and a site's is that within a sphere whose radius is about 0.4 of its atom's shortest bond.", "A label such as Se1 counts that element's sites, in the structure's order.", "The values with spin–orbit coupling rest on a further run, with no atom moved and the spins started along c. All the others leave it out. A small change in an actinide's spin doesn't show that the coupling matters little.", "A partly filled 5f shell has several states in r²SCAN, and a calculation can end in one that is up to 0.1 eV per atom above the lowest, with another gap and another ranking of the magnetic orders.", "The moments on neptunium are the spins alone, without the orbital moment, which opposes the spin and is usually as large or larger. The real moments on neptunium, and their order, may be quite different, or they may vanish.", "The fillings of the 5f orbitals in these states weren't compared, so some of the difference between them may not be a coupling of the spins.", "r²SCAN puts the filled 5f levels of neptunium too high and the empty ones too low, so the real gap may be much wider than r²SCAN's.", "With spin–orbit coupling a gap in r²SCAN+rVV10 is usually too narrow, so it needn't be nearer the real one than the gap without."], "caution": "Some of these results are doubtful; see the notes after them.", "structure": {"cell": {"a": 8.747, "b": 4.145, "c": 8.922, "beta": 105.93}, "sites": [["Tl", "2e", 0.1884, 0.25, 0.2531], ["Np", "2e", 0.685, 0.25, 0.164], ["Se", "2e", 0.1165, 0.25, 0.8756], ["Se", "2e", 0.5402, 0.25, 0.8312], ["Cl", "2e", 0.7968, 0.25, 0.4625]], "relaxed_in": "r²SCAN+rVV10", "starting_structure": "a calculated one from the Alexandria database"}, "values": {"magnetic_order": "antiferromagnetic", "kind_of_order_is_decided_in_this_method": true, "net_moment_μB_per_formula_unit": 0.0, "site_moments_μB": {"Np": [2.92, -2.92], "Se1": [0.07, -0.07]}, "with_spin_orbit": {"sizes_of_spin_moments_μB": {"Np": 2.76}}, "without_it_on_the_same_k_points": {"sizes_of_spin_moments_μB": {"Np": 2.92}}, "list_of_orders": [{"order": "the ground state's order (spins opposed in none of the Np–Np pairs at 4.11 Å, all at 4.24 Å, half at 7.19 Å and none at 7.29 Å)", "energy_meV_per_magnetic_atom": -137}, {"order": "spins opposed in none of the Np–Np pairs at 4.11 Å, all at 4.24 Å, all at 7.19 Å and none at 7.29 Å", "energy_meV_per_magnetic_atom": -136}, {"order": "spins opposed in all of the Np–Np pairs at 4.11 Å, half at 4.24 Å, half at 7.19 Å and half at 7.29 Å", "energy_meV_per_magnetic_atom": -133}, {"order": "parallel spins", "energy_meV_per_magnetic_atom": 0}]}, "ground_state": {"method": "r²SCAN+rVV10", "program": "dft", "energy_above_hull_meV_per_atom": 64}, "notes_on_the_results": {"notes": ["By their coarse meshes of k-points, the list's energies can be several meV off.", "The crystal's relaxation moved far from the starting structure.", "Spins are parallel out to 4.14 Å, and opposed in all of the Np–Np pairs at 4.26 Å. The spins form alternating (102) layers, 3.5 Å apart.", "This is the lowest state found from nine collinear starts. The list's distances and energies, per Np, are from rougher runs with fewer k-points, on the structure relaxed from parallel spins. With the two compared states relaxed and with the full k-points, this state lies 138 meV per Np below parallel spins. The list leaves out further states, from +0.2 up. In the list, the state at 0 is a metal.", "The ground state's band edges weren't searched for again with spin–orbit coupling, so its gap with that may be too wide."]}}